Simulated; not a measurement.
{"formula": "ScMgGe2", "space_group": "P4/mmm", "property": "orbital make-up of the electronic states", "method": {"name": "r²SCAN, with Löwdin's projections of the states", "program": "our DFT code", "known_error": "In our tests on 61 crystals, our DFT code and VASP agreed within 0.05 eV on a centre and 1 point on a share nine times in ten, but another choice of orbitals often changes a share by 10 to 60% of itself, and typically moves a centre by 0.1 eV, or by 0.3 for an early metal's d and 0.7 for a metal's p."}, "notes": ["Our DFT code projects the states on free atoms' orbitals, made orthogonal by Löwdin's method, and our own script averages over energy, so counts and shares are approximate.", "A shell's centre is the mean energy of the middle 80% of its filled states, over all its element's atoms, and its marks are the means around their 10% and 90% points. Its count includes its share of the bonds, so a formally empty shell has one too.", "Energies are from the Fermi level, and states are counted down to −17 eV. A shell may have gaps between its marks, so its centre is a mean and needn't be a level. Weight in a distant band can pull a mark far out, and the centre too.", "Densities of states are of both spins, and are converged to about 5%, except beside narrow peaks and in dips. Those at the Fermi level are averaged over about 0.1 eV, so beside a steep edge they take in its tail.", "The rest of the states lies in shells that aren't named, such as most elements' outer s, or in no orbital, as between the atoms. Most metals' empty p shells aren't projected on, so their neighbours' counts and shares take in part of that weight.", "The d shell of Sc is wide enough to take in part of the neighbours' states, so its weight in the filled states and at the Fermi level can be too high."], "values": {"filled_shells": {"Sc 3d": {"electrons_per_atom": 2.1, "centre_eV": -2.32, "lower_mark_eV": -6.9, "upper_mark_eV": -0.3}, "Ge 4s": {"electrons_per_atom": 1.6, "centre_eV": -8.62, "lower_mark_eV": -10.8, "upper_mark_eV": -3.5}, "Ge 4p": {"electrons_per_atom": 3.2, "centre_eV": -3.17, "lower_mark_eV": -6.8, "upper_mark_eV": -0.9}}, "states_at_the_fermi_level_per_eV_per_atom": 0.48, "mean_states_per_eV_per_atom_in_ranges_from_the_fermi_level": {"−1.5 to 0 eV": 0.38, "−0.3 to 0 eV": 0.43, "0 to 0.3 eV": 0.42, "0 to 1.5 eV": 0.52}, "shares_at_the_fermi_level_percent": {"Ge 4p": 43, "Sc 3d": 39, "Ge 4s": 7, "the rest": 11}, "states_at_the_fermi_level_per_eV_per_atom_of_its_element": {"Sc 3d": 0.75, "Ge 4s": 0.065, "Ge 4p": 0.42}}, "structure": {"cell": {"a": 4.357, "c": 3.879}, "sites": [["Sc", "1a", 0, 0, 0], ["Mg", "1c", 0.5, 0.5, 0], ["Ge", "2e", 0, 0.5, 0.5]], "relaxed_in": "r²SCAN", "starting_structure": "a calculated one from the Alexandria database"}, "ground_state": {"method": "r²SCAN", "program": "our DFT code", "energy_above_hull_meV_per_atom": 150, "magnetic_order": "none"}, "notes_on_the_results": {"notes": ["Within 1.5 eV of the Fermi level the density of states, per eV and atom and averaged over about 0.1 eV, is highest (0.73) at the upper end of that range. Within 1.5 eV of the Fermi level it is lowest (0.32) at −0.60 eV."]}, "run_times": {"this_property": ["Our DFT code, r²SCAN single point with density of states (4 atoms, 576 k-points, 3,825-point k-mesh for the density of states): 19 s on 4 vCPUs (AMD EPYC)."]}}